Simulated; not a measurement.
{"formula": "ScSnNbO6", "space_group": "P4_2nm", "property": "Seebeck coefficient against doping and temperature", "of": {"carriers": "holes"}, "method": {"name": "Boltzmann equation at a constant relaxation time, on r²SCAN's bands with spin–orbit coupling", "program": "The DFT code and BoltzTraP2 26.3.1", "known_error": "In our only tests with gaps over 1 eV in r²SCAN, on three oxides and TiCoSb, whose gaps reach 2.2 eV, it fell short of all 14 measured coefficients, typically by a third. Our checks add no k-points between the lines that a note describes, so a value can occasionally be off by several times what they show, above all where many bands cross near an edge, as in a supercell."}, "notes": ["Each mass is that of one parabolic band with as many holes and the same conductivity or Seebeck coefficient.", "The values without an axis are for grains of all orientations side by side.", "While one sign of carrier conducts, the coefficient depends on how the relaxation time changes with energy, and not on its length. The second set of values has scattering in proportion to the density of states, which in doped crystals missed measurements by more, nearly always falling short, and sometimes had the wrong sign.", "The highest power factor is sought among the dopings of 10¹⁷ to 10²¹ per cm³ that give the coefficient the carriers' own sign, and leave the Fermi level within 0.5 eV of the gap.", "Doping only moves the Fermi level in the static crystal's bands, which is crude at 10²¹ per cm³. Phonon drag and polarons are left out, and whether the crystal can be so doped or so heated isn't calculated.", "The remaining notes are on the crystal's structure and ground state.", "The gap in r²SCAN is typically 20 to 30% too narrow, by our tests."], "structure": {"cell": {"a": 4.772, "c": 9.456}, "sites": [["Sc", "2a", 0, 0, 0], ["Sn", "2a", 0, 0, 0.3318], ["Nb", "2a", 0, 0, 0.668], ["O", "4c", 0.1896, 0.1896, 0.5033], ["O", "4c", 0.1944, 0.1944, 0.8227], ["O", "4c", 0.2032, 0.2032, 0.1692]], "relaxed_in": "r²SCAN", "starting_structure": "a calculated one from the Alexandria database"}, "values": {"net_doping_per_cm3": [1e+18, 1e+19, 1e+20, 1e+21], "seebeck_coefficient_microvolt_per_K": {"300 K": [572, 375, 187, 54], "600 K": [662, 464, 270, 102], "900 K": [715, 517, 320, 140]}, "seebeck_coefficient_with_scattering_by_density_of_states_microvolt_per_K": {"300 K": [526, 329, 146, 28], "600 K": [612, 414, 220, 58], "900 K": [660, 461, 265, 86]}, "seebeck_coefficient_by_axis_microvolt_per_K": {"a": {"300 K": [572, 375, 187, 56], "600 K": [663, 465, 270, 103], "900 K": [716, 517, 321, 141]}, "c": {"300 K": [573, 376, 188, null], "600 K": [662, 464, 269, 100], "900 K": [714, 516, 319, 139]}}, "conductivity_over_relaxation_time_1e18_per_ohm_m_s": {"300 K": [0.015, 0.15, 1.5, 13], "600 K": [0.014, 0.14, 1.4, 13], "900 K": [0.013, 0.13, 1.3, 11]}, "conductivity_over_relaxation_time_by_axis_1e18_per_ohm_m_s": {"a": {"300 K": [0.016, 0.16, 1.5, 14], "600 K": [0.015, 0.15, 1.5, 13], "900 K": [0.014, 0.14, 1.3, 12]}, "c": {"300 K": [0.013, 0.13, 1.3, 12], "600 K": [0.013, 0.13, 1.3, 11], "900 K": [0.012, 0.12, 1.1, 10]}}, "fermi_level_below_the_valence_band_top_eV": {"300 K": [-0.11, -0.05, 0.03, 0.18], "600 K": [-0.27, -0.15, -0.02, 0.17], "900 K": [-0.46, -0.28, -0.09, 0.14]}, "conductivity_mass_in_electron_masses": {"300 K": [1.9, 1.9, 1.9, 2.1], "600 K": [2.0, 2.0, 2.0, 2.2], "900 K": [2.2, 2.2, 2.2, 2.5]}, "seebeck_mass_in_electron_masses": {"300 K": [1.8, 1.8, 1.9, 1.8], "600 K": [1.9, 1.9, 1.9, 1.9], "900 K": [1.9, 1.9, 1.9, 1.9]}, "highest_power_factor_over_relaxation_time_1e10_W_per_m_K2_s": {"300 K": 5.5, "600 K": 14, "900 K": 23}, "doping_at_that_power_factor_per_cm3": {"300 K": 2e+20, "600 K": 5e+20, "900 K": 8e+20}, "seebeck_coefficient_at_that_power_factor_microvolt_per_K": {"300 K": 136, "600 K": 146, "900 K": 156}, "gap_of_these_bands_eV": 2.68}, "ground_state": {"method": "r²SCAN", "program": "dft", "energy_above_hull_meV_per_atom": 47, "magnetic_order": "none"}, "notes_on_the_results": {"notes": ["The bands have a gap of 2.68 eV, against a gap of 2.67 eV without spin–orbit coupling.", "Within 0.3 eV of their top, the valence bands have maxima at Γ (one valley).", "The sums count the calculated bands' states within 1.2 eV of the band edges, with BoltzTraP2's limit on the Fermi function's argument (fd._FD_XMAX) set to 60. For the second set, our script finds the mean squared velocity at each energy in bins of 0.005 meV, on up to eight randomly shifted k-meshes.", "BoltzTraP2 interpolated the bands from 239 k-points that symmetry leaves distinct, and misses further points near the edges by about 1 meV. The crystal's lattice planes lie up to 9.5 Å apart, so each k-point near a band edge was put on a line of 12 across the zone, at right angles to those planes. As a check, the sums were repeated with lines of half as many, and with a Fourier series that is smoother from one line to the next, each time with other random shifts. That changes the given tables of Seebeck coefficients and conductivities by 5% or less, with a coefficient's size taken as at least 86 μV/K and at most 500. Any that it changes by over 5%, or doesn't give, is null, as is an axis's coefficient wherever its conductivity is. So is any mass or power factor that rests on one, or itself changes by over 10%, or whose best doping isn't settled."]}, "run_times": {"this_property": ["r²SCAN+SOC single point with band energies, 3 runs (18 atoms, 75 k-points): from 23 s (bands at 30 k-points) to 49 s (bands at 55 k-points) on 16 vCPUs (Intel Xeon), summing to 1.7 min.", "r²SCAN+SOC single point with band energies (18 atoms, 75 k-points, bands at 160 k-points): 3.1 min on 16 vCPUs (Intel Xeon).", "BoltzTraP2, band interpolation and Boltzmann transport, 3 runs (18 atoms, 24 bands): from 29 s to 38 s (both of those: 239 irreducible k-points) on 4 vCPUs (AMD EPYC), summing to 97 s.", "BoltzTraP2, band interpolation and search for valleys (18 atoms, 24 bands, 85 irreducible k-points): 3 s on 4 vCPUs (Intel Xeon).", "Together these used 84 vCPU-minutes."]}}